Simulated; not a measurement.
{"formula": "Ta2PdS6", "space_group": "C2/m", "property": "point defect", "of": {"defect": "interstitial Ta"}, "method": {"name": "r²SCAN+rVV10 supercell at one k-point, searched from several starting structures in PBEsol, corrected for its size, and set against HSE06's band edges", "program": "VASP 6.6.1, with our DFT code for the band edges and the permittivity, and pydefect 0.10.1 for the correction", "known_error": "This sort of defect wasn't checked systematically, but donors' levels deeper than 0.1 eV were 0.4 eV from measured ones on average, and anion vacancies' 0.6 eV; formation energies were 0.5 eV off for Schottky and Frenkel pairs, nearly all in halides, and a like calculation of neutral oxygen vacancies was 0.8 eV off; those tests had no host whose gap r²SCAN closes."}, "notes": ["Charges from +5 to +1 were calculated, in a supercell of 54 atoms whose images lie 9.8 Å apart. There, at one mean-value k-point, away from Γ, VASP relaxed 18 defect structures with PBEsol, and then, with r²SCAN+rVV10, the best at each charge that the defect held. A relaxation stops, often at its first step in the second functional, once it is predicted to gain under 4 meV more in the first or 8 meV in the second, and that gain is counted. One that runs out of steps may have up to 50 meV left. The size correction (after Kumagai and Oba) uses a static permittivity of 6 to 62 by axis, from our DFT code's perturbation theory with r²SCAN. That functional gives this crystal next to no gap, so the permittivity is a rough one, from a coarse k-mesh that avoids the points of high symmetry, and with the response to a field in HSE06.", "The values leave out spin–orbit coupling."], "caution": "Some of these results are doubtful; see the notes after them.", "values": {"host_band_gap_eV": 0.3, "stable_charges": [4, 3, 2, 1], "further_charges_may_be_stable": true, "transition_levels": [{"charges": "+4/+3", "above_valence_band_eV": 0.06, "below_conduction_band_eV": 0.25}, {"charges": "+3/+2", "above_valence_band_eV": 0.19, "below_conduction_band_eV": 0.12}, {"charges": "+2/+1", "above_valence_band_eV": null, "below_conduction_band_eV": null}], "formation_energy_with_fermi_level_at_valence_band_top_eV": {"+5": 1.46, "+4": 1.33, "+3": 1.39, "+2": 1.58, "+1": null}, "formation_energy_with_fermi_level_in_mid_gap_eV": 1.85, "growth_for_these_energies": {"favours_the_defect": "most", "chemical_potentials_from_elements_at_0_K_eV": {"Ta": -2.53}, "in_equilibrium_with": ["solid Ta₂₇S₅₀ from the Materials Project", "solid Pd₉Ta₂₀S₅₀ from the Materials Project"]}, "opposite_growth": {"chemical_potentials_from_elements_at_0_K_eV": {"Ta": -3.91}, "in_equilibrium_with": ["elemental S", "solid PdS₂ from the Materials Project"], "adds_to_formation_energy_eV": 1.37}, "unpaired_electrons": {"+4": 1, "+3": null, "+2": 1}}, "structure": {"cell": {"a": 11.893, "b": 3.278, "c": 9.992, "beta": 115.71}, "sites": [["Pd", "2a", 0, 0, 0], ["Ta", "4i", 0.3151, 0, 0.7059], ["S", "4i", 0.0128, 0, 0.241], ["S", "4i", 0.2172, 0, 0.1277], ["S", "4i", 0.3397, 0, 0.4592]], "relaxed_in": "r²SCAN+rVV10", "starting_structure": "a measured one from the Crystallography Open Database"}, "ground_state": {"method": "r²SCAN+rVV10", "program": "our DFT code", "energy_above_hull_meV_per_atom": 0, "magnetic_order": "none"}, "notes_on_the_results": {"notes": ["Aligned by the mean electrostatic potential, HSE06's valence-band top lies 0.30 eV below r²SCAN+rVV10's, and its conduction-band bottom 0.09 eV above r²SCAN+rVV10's, whose bands overlap by 0.08 eV with the supercell's settings. Since its bands meet or nearly do, r²SCAN+rVV10's edges needn't be the same states as HSE06's, so whatever rests on them is rough. Unless it is said below, a deep level stays put while those edges move, so its depth changes by that edge's shift.", "The level (+2/+1) isn't given: a further electron may well be held like the one before it, but this method can't show how deeply. It isn't known whether the defect can turn negative.", "At a charge of +3, with two unpaired electrons and 58% of the atoms' spin on one Ta and one Pd, it has 6 S at 2.43 to 2.65 Å. At a charge of +2, with one unpaired electron and 56% of the atoms' spin on one Pd and one Ta, it has 6 S at 2.41 to 2.64 Å. At a charge of +5, it has 5 S at 2.32 to 2.44 Å. At a charge of +4 the defect has the localised electron. 30% of its orbital is on one Pd, with 19% on one Ta and 8% on one S, up to 4.8 Å away. The Pd's 4 bonds to S, of 2.32 to 2.36 Å, lengthen by between 0.00 and 0.11 Å.", "From its element at 0 K, whatever else that would form, it costs 2.53 eV less.", "Where Ta has a partly filled d or f shell, its levels are less sure, since r²SCAN misplaces such a shell. The spin isn't settled, since with no unpaired electrons the charge of +3 lies only about 0.02 eV higher than with two. That near the valence-band top, and at so high a charge, (+4/+3) and (+3/+2) may not lie in the gap at all, given the error of the correction for the cell's size.", "These further numbers aren't settled. By r²SCAN+rVV10's own states, at +5, +4, +3, +2 and +1, without the trapped one, (+2/+1) lies 1.50 eV inside the conduction band.", "Whether the perfect crystal traps an electron as deeply isn't known. Whether a charge more negative than +1 is stable isn't known, since that turns on an energy that this method can't give.", "These numbers aren't settled, and are only for information. With the Fermi level at the valence-band top, the formation energy came out at 1.81 eV or less at a charge of +1 and 2.10 eV or less at 0. A bound isn't a run's energy, but that of the next charge with a weakly bound carrier added.", "The level (+3/+2) lies inside r²SCAN's own valence band, and would leave the gap if it moved with that edge to HSE06's. The charge +3 is stable by only 0.06 eV, which is within this method's error, so it may not be stable at all. Each charge's spin was chosen at a k-point that splits degenerate levels, and in PBEsol unless another came close there, so a higher one may be the true one. Only its likeliest places were calculated, so a lower one may have been missed. Only the nearest neighbours are listed, so longer bonds may be left out.", "The remaining notes are on the crystal's structure and ground state.", "The ground state's bands, in r²SCAN+rVV10, touch or overlap only slightly, and that functional can close a real gap."]}, "run_times": {"this_property": ["Our DFT code, r²SCAN single point (9 atoms, 54 k-points): 6 s on 4 vCPUs (AMD EPYC).", "Our DFT code, r²SCAN single point (9 atoms, 525 k-points): 9 s on 16 vCPUs (AMD EPYC).", "Our DFT code, r²SCAN single point with band energies, 3 runs (9 atoms, 288 k-points): from 7 s (bands at 63 k-points) to 29 s (bands at 1,215 k-points) on 16 vCPUs, summing to 50 s.", "Our DFT code, r²SCAN single point with band energies (9 atoms, 288 k-points, bands at 25 k-points): 15 s on 4 vCPUs (AMD EPYC).", "Our DFT code, HSE06 single point with band energies, 3 runs (9 atoms, 108 k-points): from 2.1 min (bands at 6 k-points) to 2.4 min (bands at 11 k-points) on 16 vCPUs (AMD EPYC), summing to 6.8 min.", "Our DFT code, HSE06 single point (9 atoms, 108 k-points): 93 s on 16 vCPUs (AMD EPYC).", "Our DFT code, r²SCAN single point with band energies (9 atoms, 108 k-points, bands at 4 k-points): 9 s on 4 vCPUs (AMD EPYC).", "Our DFT code, r²SCAN DFPT permittivity and Born charges with their ground state, stopped by an error (9 atoms, 54 k-points): 68 s on 16 vCPUs (AMD EPYC).", "Our DFT code, HSE06 DFPT permittivity and Born charges with their ground state (9 atoms, 54 k-points): 29 min on 16 vCPUs (AMD EPYC).", "Our DFT code, r²SCAN DFPT Γ-point phonons with their ground state (9 atoms, 54 k-points): 3.5 min on 16 vCPUs (AMD EPYC).", "pydefect, finite-size charge corrections, 27 runs: 2 to 3 s each on 4 vCPUs, summing to 65 s.", "Its runs, timed or not, include those on the perfect crystal, and any on an element, but not those behind its hull of competing phases."]}}